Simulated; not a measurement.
{"formula": "SrCo2GeAs", "space_group": "I4mm", "property": "magnetic ordering temperature, exchange couplings and magnons", "method": {"name": "r²SCAN linear response, with a classical Monte Carlo", "program": "The DFT code and UppASD 6.0.2"}, "notes": ["The spins are turned slightly, with all the electrons free to relax, and the energy is mapped on E = −Σ J e·e over pairs of unit vectors, so a positive J favours parallel spins.", "The model leaves out anisotropy, which can hold a collinear order against a small gain.", "The Curie–Weiss temperature is much rougher than an ordering temperature, and can have the wrong sign where couplings compete.", "A coupling's neighbours are the number of such pairs that an atom of its first site has, on average.", "The remaining notes are on the crystal's structure and ground state.", "r²SCAN puts the magnetic metals Cr, Fe and Co too low in energy beside many of their compounds, so one that has been made can seem unstable, most of all where that element is among its competing phases.", "r²SCAN can give a metal moments that are too large, or that the real one lacks, and can choose the wrong order."], "caution": "Some of these results are doubtful; see the notes after them.", "structure": {"cell": {"a": 4.044, "c": 10.887}, "sites": [["Sr", "2a", 0, 0, 0], ["Co", "4b", 0, 0.5, 0.2473], ["Ge", "2a", 0, 0, 0.3531], ["As", "2a", 0, 0, 0.6417]], "relaxed_in": "r²SCAN", "starting_structure": "a calculated one from the Open Quantum Materials Database"}, "values": {"neel_temperature_K": null, "mean_field_temperature_K": null, "curie_weiss_temperature_K": -293, "model_keeps_the_order": false, "magnon_bandwidth_meV": null, "mean_spins_with_what_they_induce_μB": {"Co": 0.87}, "chief_couplings": [{"pair": "Co–Co", "distance_Å": 2.86, "neighbours": 2, "spins": "opposed", "J_meV": -14.6}, {"pair": "Co–Co", "distance_Å": 2.86, "neighbours": 2, "spins": "parallel", "J_meV": -6.2}, {"pair": "Co–Co", "distance_Å": 4.04, "neighbours": 4, "spins": "opposed", "J_meV": -11.9}, {"pair": "Co–Co", "distance_Å": 5.72, "neighbours": 2, "spins": "parallel", "J_meV": 6.0}, {"pair": "Co–Co", "distance_Å": 5.72, "neighbours": 2, "spins": "parallel", "J_meV": 2.0}, {"pair": "Co–Co", "distance_Å": 6.15, "neighbours": 4, "spins": "opposed", "J_meV": -0.4}, {"pair": "Co–Co", "distance_Å": 6.15, "neighbours": 4, "spins": "parallel", "J_meV": 0.2}, {"pair": "Co–Co", "distance_Å": 6.39, "neighbours": 8, "spins": "half opposed", "J_meV": -0.7}, {"pair": "Co–Co", "distance_Å": 8.58, "neighbours": 4, "spins": "half opposed", "J_meV": 1.2}, {"pair": "Co–Co", "distance_Å": 9.04, "neighbours": 2, "spins": "opposed", "J_meV": -0.9}, {"pair": "Co–Co", "distance_Å": 9.04, "neighbours": 6, "spins": "opposed", "J_meV": -0.2}]}, "ground_state": {"method": "r²SCAN", "program": "dft", "energy_above_hull_meV_per_atom": 80, "magnetic_order": "antiferromagnetic"}, "notes_on_the_results": {"notes": ["The state that began with all its spins parallel has moments of quite other sizes, and lies 7.8 meV per spin above this order in r²SCAN, which is far less than in the model. So its spins don't follow the model, and none of these values can be relied on.", "In this calculation it is a metal.", "All of one atom's couplings add up to: Co +83.5 meV. In such a sum each counts as positive where it favours this order. The model fades them out between 12 and 24 Å, and each sum is of the faded ones, though the chief couplings are given whole. Pairs that the crystal's symmetry relates have different couplings in this order, which no Heisenberg model on a rigid lattice would give. One cause may be that the order strains the cell, so that the pairs' lengths differ from those listed by up to 0.12 Å. The couplings are therefore averaged for all but the magnons, and then add up to: Co +68.4 meV. In the model, parallel spins lie 72 meV per spin above this order, with the structure held.", "Cooled in UppASD, the model ends in a spiral or canted state, 0.37 meV per spin below this order. That gain is 1.1% of the cooled state's energy. In that state the Co–Co pairs at 2.86 Å that are opposed in this order have a mean cosine of +1.00, and the Co–Co pairs at 2.86 Å that are parallel in this order have a mean cosine of −1.00.", "In a classical Monte Carlo (UppASD) the cooled state orders at 154 K, against 267 K in mean field. Since that state isn't the collinear order that was calculated, neither of its temperatures is given as a value. Couplings from small turns may not hold so far from the calculated order, so they suggest only that turning some spins would lower it. Moments this small change their size as they turn, which the model leaves out, so the temperatures may be wrong by a factor of two or more.", "The response is on a k-mesh of 675 points, with a smearing of 0.1 eV.", "A metal's distant couplings converge slowly. In our test on 142 metals of up to 16 atoms, by the force theorem, a k-mesh 1.5 times as fine, with the couplings faded out by 36 Å, changed the mean-field temperature by a median 1%. It changed those stiffnesses and magnon speeds that we would give as values by a median 3%, and one in ten by over 14%, and it reversed the order's stability against small turns in 9 of the metals.", "The remaining notes are on the crystal's structure and ground state.", "In its magnetic order, a distortion strains the crystal by up to 1.4%, which is averaged out in the structure that is given."]}, "run_times": {"this_property": ["r²SCAN single point (10 atoms, 96 k-points, spin-polarised, light settings): 20 s on 4 vCPUs (Intel Xeon).", "r²SCAN single point with exchange couplings (10 atoms, 675 k-points, spin-polarised): 6.6 min on 16 vCPUs (Intel Xeon).", "UppASD, classical Heisenberg Monte Carlo temperature scan with the model's ground state and spin waves (4 spins and 2,632 couplings per cell, supercells of some thousands of spins): 7.2 min on 4 vCPUs (Intel Xeon).", "Together these used 2.3 vCPU-hours."]}}